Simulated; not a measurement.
{"formula": "LiLuTeS", "space_group": "P3m1", "property": "refractive index and optical absorption", "method": {"name": "r²SCAN with spin–orbit coupling, by independent particles, with the shift that would give HSE06's gap without the coupling, and without excitons, local fields or phonons", "program": "dft", "known_error": "In our tests it missed 15 measured gaps of compounds of Tl, Pb or Bi by 0.4 eV on average, mostly too low, and eight refractive indices were 4% too high."}, "notes": ["Each transition is smeared by 0.1 eV, which limits how well an onset is placed.", "The onsets share the error of HSE06's gap. In our tests on 150 semiconductors to which it gave 1 to 4 eV, HSE06 missed the measured gap by 0.3 eV on average, and was up to about 1 eV too narrow in ionic ones.", "The remaining notes are on the crystal's structure and ground state.", "The gap in r²SCAN+rVV10 is typically 20 to 30% too narrow, by our tests.", "With spin–orbit coupling a gap in r²SCAN+rVV10 is usually too narrow, so it needn't be nearer the real one than the gap without."], "caution": "Some of these results are doubtful; see the notes after them.", "structure": {"cell": {"a": 4.114, "c": 6.872}, "sites": [["Li", "1a", 0, 0, 0], ["Lu", "1b", "1/3", "2/3", 0.4781], ["Te", "1c", "2/3", "1/3", 0.1997], ["S", "1a", 0, 0, 0.6548]], "relaxed_in": "r²SCAN+rVV10", "starting_structure": "a calculated one, made by putting other elements into a structure from the Materials Project or the Crystallography Open Database and relaxing it with the learned potential PET-OMat"}, "values": {"refractive_index_at_long_wavelengths": 2.41, "electronic_permittivity": 5.83, "refractive_index_at_589_nm": 2.58, "refractive_index_at_589_nm_by_polarisation": {"across c": 2.67, "along c": 2.39}, "birefringence_at_long_wavelengths": 0.192, "birefringence_at_589_nm": 0.273, "abbe_number": null, "onset_of_direct_absorption_at_1_per_μm_eV": 3.26, "onset_above_band_gap_eV": 1.09, "onset_of_direct_absorption_at_10_per_μm_eV": 3.5, "direct_absorption_at_589_nm_per_μm": 0, "efficiency_of_an_ideal_solar_cell_0.5_μm_thick_by_direct_absorption_percent": 1.5}, "ground_state": {"method": "r²SCAN+rVV10", "program": "dft", "energy_above_hull_meV_per_atom": 54, "magnetic_order": "none"}, "notes_on_the_results": {"notes": ["Every transition is moved up by 0.57 eV, which without the coupling would make the least direct gap 3.58 eV, as in HSE06. The coupling narrows r²SCAN's least direct gap by 0.32 eV, to 2.69 eV, which the shift makes 3.26 eV. It narrows r²SCAN's band gap by 0.28 eV, and the same change turns the 2.45 eV in HSE06 into 2.18 eV.", "Some polarisation reaches 1 per μm at 3.26 eV, and at 3.54 eV all of them do, a spread of 0.28 eV. By axis, it is first reached at 3.26 eV across c and 3.54 eV along c.", "Up to 10 eV, the mean ε₂, smoothed by 0.1 eV, has peaks of 8.5 at 3.8 eV and 10 at 7.0 eV.", "The mean index rises by 0.1506 from 656 to 486 nm, for an Abbe number of 10.5, which doesn't count, since with phonons the crystal would absorb some of that light across its indirect gap.", "Sunlight (AM1.5G) offers 11.1 mA/cm² above the band gap of 2.18 eV, of which a film 500 nm thick on a mirror, with no reflection at its front, absorbs 0.9 by direct transitions. With only the radiative loss of a perfect absorber with that gap, a film's efficiency would be 1.5%. With so indirect a gap a real film also absorbs with a phonon's help, as silicon does, and could be far more efficient.", "Without the coupling, by the same functional and shift, absorption would reach 1 per μm at 3.58 eV, which is 1.13 eV above its band gap of 2.45 eV; the spread between polarisations would be 0.13 eV; the index at 589 nm would be 2.57; a film's efficiency would be 0.6%."]}, "run_times": {"this_property": ["r²SCAN single point, 2 runs (4 atoms): 5 s (144 k-points) and 17 s (450 k-points) on 4 vCPUs (Intel Xeon).", "r²SCAN single point with band energies, 2 runs (4 atoms, 144 k-points): 6 s (bands at 19 k-points) and 20 s (bands at 83 k-points) on 4 vCPUs (Intel Xeon).", "HSE06 single point with band energies (4 atoms, 144 k-points, bands at 2 k-points): 24 s on 16 vCPUs (Intel Xeon).", "r²SCAN+SOC single point with band energies (4 atoms, 144 k-points, with a search for the band edges over many further k-points): 10 s on 16 vCPUs (Intel Xeon).", "r²SCAN+SOC single point with independent-particle optics (4 atoms, 243 k-points, 30,375-point k-mesh for the optics, 100 bands): 11 min on 16 vCPUs (Intel Xeon).", "r²SCAN single point with independent-particle optics (4 atoms, 243 k-points, 30,375-point k-mesh for the optics, 50 bands): 1.7 min on 16 vCPUs (Intel Xeon).", "r²SCAN single point with independent-particle optics (4 atoms, 196 k-points, 50 bands, k·p interpolation between the k-points): 45 s on 4 vCPUs (Intel Xeon).", "Together these used 3.7 vCPU-hours."]}}